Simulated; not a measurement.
{"series": "The resistance of grain boundaries in Mo (bcc): symmetric tilt about [1-10]", "what_changes": "the tilt angle, which is 0° on (001). A member keeps its usual name, which may be another description of the same boundary.", "about": "These values are gathered from the members' own records, and the series may have further members that aren't given here. A pair of members is compared in the methods that have both. The methods disagree on it if two put it in opposite orders, each by more than any stated margin, and it's otherwise too close to tell if one is within that margin. Signs are counted likewise. A percentage is null where the mean size is within the margin. Agreement between methods doesn't show that they're right.", "quantities": [{"quantity": "the specific resistance at 300 K, in fΩ m²", "methods_and_checks": ["Landauer transmission from plane-wave DFT, in r²SCAN, PBEsol and LAK (the meta-GGA of Lebeda, Aschebrock and Kümmel), across one flat, ordered boundary that r²SCAN relaxed from potentials' proposals. The resistance leaves out the perfect crystals' ballistic one. This method missed its lab check. As a share of what measured polycrystals show for each boundary crossed, which is itself uncertain by up to twofold, the median resistance of clean coincidence boundaries was about 90% in Al, 20% in Cu and 20% in Ni. Against less certain measurements it was about 50% in Au and 80% in Mo. Aluminium's coherent twin resisted 9 times as much as in its one measurement, in each of two programs. Earlier studies by this method missed too, as real boundaries in bulk metals resisted more than the calculated ones."], "members": [{"member": "Σ73 (1 1 12)[1-10] symmetric tilt boundary, at 13.4°", "note": "The bicrystal in which it was searched was distorted even in its grains' middles, so thicker grains may have another form.", "r²SCAN": 0.508, "PBEsol": 0.491, "LAK": 0.529}, {"member": "Σ51 (1 1 10)[1-10] symmetric tilt boundary, at 16.1°", "r²SCAN": 0.604, "PBEsol": 0.582, "LAK": 0.63}, {"member": "Σ33 (118)[1-10] symmetric tilt boundary, at 20.1°", "note": "In PBEsol: the program didn't reach its target for the k-points.", "r²SCAN": 0.714, "PBEsol": 0.694, "LAK": 0.744}, {"member": "Σ51 (117)[1-10] symmetric tilt boundary, at 22.8°", "r²SCAN": 0.69, "PBEsol": 0.672, "LAK": 0.722}, {"member": "Σ19 (116)[1-10] symmetric tilt boundary, at 26.5°", "r²SCAN": 0.856, "PBEsol": 0.824, "LAK": 0.902}, {"member": "Σ27 (115)[1-10] symmetric tilt boundary, at 31.6°", "note": "In r²SCAN: the program didn't reach its target for the k-points.", "r²SCAN": 0.816, "PBEsol": 0.783, "LAK": 0.861}, {"member": "Σ9 (114)[1-10] symmetric tilt boundary, at 38.9°", "r²SCAN": 0.891, "PBEsol": 0.841, "LAK": 0.956}, {"member": "Σ57 (227)[1-10] symmetric tilt boundary, at 44.0°", "note": "In the transmission's longer slab r²SCAN leaves a force of 0.13 eV/Å on a relaxed atom.", "r²SCAN": 0.905, "PBEsol": 0.86, "LAK": 0.963}, {"member": "Σ59 (3 3 10)[1-10] symmetric tilt boundary, at 46.0°", "note": "In the transmission's longer slab r²SCAN leaves a force of 0.13 eV/Å on a relaxed atom.", "r²SCAN": 0.934, "PBEsol": 0.89, "LAK": 0.99}, {"member": "Σ11 (113)[1-10] symmetric tilt boundary, at 50.5°", "note": "In the transmission's longer slab r²SCAN leaves a force of 0.15 eV/Å on a relaxed atom.", "r²SCAN": 0.856, "PBEsol": 0.815, "LAK": 0.909}, {"member": "Σ41 (338)[1-10] symmetric tilt boundary, at 55.9°", "note": "In the transmission's longer slab r²SCAN leaves a force of 0.11 eV/Å on a relaxed atom.", "r²SCAN": 0.77, "PBEsol": 0.745, "LAK": 0.8}, {"member": "Σ33 (225)[1-10] symmetric tilt boundary, at 59.0°", "note": "In r²SCAN: the program didn't reach its target for the k-points. In the transmission's longer slab r²SCAN leaves a force of 0.11 eV/Å on a relaxed atom.", "r²SCAN": 0.744, "PBEsol": 0.716, "LAK": 0.776}, {"member": "Σ97 (5 5 12)[1-10] symmetric tilt boundary, at 61.0°", "r²SCAN": 0.739, "PBEsol": 0.71, "LAK": 0.775}, {"member": "Σ3 (112)[1-10] symmetric tilt boundary, at 70.5°", "note": "In the transmission's longer slab r²SCAN leaves a force of 0.11 eV/Å on a relaxed atom.", "r²SCAN": 0.653, "PBEsol": 0.641, "LAK": 0.667}, {"member": "Σ43 (335)[1-10] symmetric tilt boundary, at 80.6°", "note": "In the transmission's longer slab r²SCAN leaves a force of 0.14 eV/Å on a relaxed atom.", "r²SCAN": 0.699, "PBEsol": 0.664, "LAK": 0.744}, {"member": "Σ57 (558)[1-10] symmetric tilt boundary, at 83.0°", "note": "In the transmission's longer slab r²SCAN leaves a force of 0.14 eV/Å on a relaxed atom.", "r²SCAN": 0.699, "PBEsol": 0.672, "LAK": 0.731}, {"member": "Σ99 (7 7 10)[1-10] symmetric tilt boundary, at 89.4°", "note": "In the transmission's longer slab r²SCAN leaves a force of 0.14 eV/Å on a relaxed atom.", "r²SCAN": 0.75, "PBEsol": 0.724, "LAK": 0.782}, {"member": "Σ17 (334)[1-10] symmetric tilt boundary, at 93.4°", "note": "In the transmission's longer slab r²SCAN leaves a force of 0.17 eV/Å on a relaxed atom.", "r²SCAN": 0.741, "PBEsol": 0.701, "LAK": 0.797}, {"member": "Σ57 (445)[1-10] symmetric tilt boundary, at 97.0°", "note": "In the transmission's longer slab r²SCAN leaves a force of 0.15 eV/Å on a relaxed atom.", "r²SCAN": 0.732, "PBEsol": 0.696, "LAK": 0.782}, {"member": "Σ43 (556)[1-10] symmetric tilt boundary, at 99.4°", "note": "In the transmission's longer slab r²SCAN leaves a force of 0.11 eV/Å on a relaxed atom.", "r²SCAN": 0.703, "PBEsol": 0.672, "LAK": 0.742}, {"member": "Σ81 (778)[1-10] symmetric tilt boundary, at 102.1°", "note": "In the transmission's longer slab r²SCAN leaves a force of 0.15 eV/Å on a relaxed atom.", "r²SCAN": 0.715, "PBEsol": 0.688, "LAK": 0.748}, {"member": "Σ3 (111)[1-10] symmetric tilt boundary, at 109.5°", "r²SCAN": 0.785, "PBEsol": 0.77, "LAK": 0.804}, {"member": "Σ67 (776)[1-10] symmetric tilt boundary, at 117.6°", "note": "In the transmission's longer slab r²SCAN leaves a force of 0.14 eV/Å on a relaxed atom.", "r²SCAN": 0.779, "PBEsol": 0.745, "LAK": 0.823}, {"member": "Σ33 (554)[1-10] symmetric tilt boundary, at 121.0°", "note": "In the transmission's longer slab r²SCAN leaves a force of 0.11 eV/Å on a relaxed atom.", "r²SCAN": 0.828, "PBEsol": 0.792, "LAK": 0.872}, {"member": "Σ41 (443)[1-10] symmetric tilt boundary, at 124.1°", "note": "In the transmission's longer slab r²SCAN leaves a force of 0.14 eV/Å on a relaxed atom.", "r²SCAN": 0.903, "PBEsol": 0.859, "LAK": 0.962}, {"member": "Σ11 (332)[1-10] symmetric tilt boundary, at 129.5°", "note": "In the transmission's longer slab r²SCAN leaves a force of 0.13 eV/Å on a relaxed atom.", "r²SCAN": 0.916, "PBEsol": 0.887, "LAK": 0.959}, {"member": "Σ59 (553)[1-10] symmetric tilt boundary, at 134.0°", "note": "In the transmission's longer slab r²SCAN leaves a force of 0.12 eV/Å on a relaxed atom.", "r²SCAN": 0.95, "PBEsol": 0.902, "LAK": 1.01}, {"member": "Σ57 (774)[1-10] symmetric tilt boundary, at 136.0°", "r²SCAN": 0.922, "PBEsol": 0.873, "LAK": 0.981}, {"member": "Σ9 (221)[1-10] symmetric tilt boundary, at 141.1°", "note": "In the transmission's longer slab r²SCAN leaves a force of 0.11 eV/Å on a relaxed atom.", "r²SCAN": 0.892, "PBEsol": 0.845, "LAK": 0.943}, {"member": "Σ89 (994)[1-10] symmetric tilt boundary, at 145.1°", "r²SCAN": 0.805, "PBEsol": 0.762, "LAK": 0.856}, {"member": "Σ27 (552)[1-10] symmetric tilt boundary, at 148.4°", "r²SCAN": 0.721, "PBEsol": 0.686, "LAK": 0.763}, {"member": "Σ51 (772)[1-10] symmetric tilt boundary, at 157.2°", "note": "In the transmission's longer slab r²SCAN leaves a force of 0.11 eV/Å on a relaxed atom.", "r²SCAN": 0.886, "PBEsol": 0.846, "LAK": 0.937}, {"member": "Σ33 (441)[1-10] symmetric tilt boundary, at 159.9°", "note": "In the transmission's longer slab r²SCAN leaves a force of 0.12 eV/Å on a relaxed atom.", "r²SCAN": 0.827, "PBEsol": 0.79, "LAK": 0.877}, {"member": "Σ83 (992)[1-10] symmetric tilt boundary, at 162.1°", "note": "In the transmission's longer slab r²SCAN leaves a force of 0.12 eV/Å on a relaxed atom.", "r²SCAN": 0.771, "PBEsol": 0.737, "LAK": 0.818}, {"member": "Σ51 (551)[1-10] symmetric tilt boundary, at 163.9°", "note": "In the transmission's longer slab r²SCAN leaves a force of 0.11 eV/Å on a relaxed atom.", "r²SCAN": 0.712, "PBEsol": 0.677, "LAK": 0.759}], "agreement": {"margin": 0.02, "all methods": {"on_each_member's_sign": {"agree": 35, "disagree": 0}, "on_each_pair's_order": {"agree": 501, "disagree": 0, "too_close_to_tell": 94}}, "PBEsol against r²SCAN": {"on_each_member's_sign": {"agree": 35, "disagree": 0}, "on_each_pair's_order": {"agree": 512, "disagree": 0, "too_close_to_tell": 83}, "mean_difference": -0.0333, "mean_absolute_difference_as_percent_of_the_mean_size": 4.2, "mean_absolute_difference_in_changes_between_members_as_percent_of_their_mean_size": 10.1}, "LAK against r²SCAN": {"on_each_member's_sign": {"agree": 35, "disagree": 0}, "on_each_pair's_order": {"agree": 515, "disagree": 0, "too_close_to_tell": 80}, "mean_difference": 0.0428, "mean_absolute_difference_as_percent_of_the_mean_size": 5.5, "mean_absolute_difference_in_changes_between_members_as_percent_of_their_mean_size": 12.7}}}]}